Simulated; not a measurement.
{"material": "TiAl(101) on HfO₂(001) (baddeleyite structure)", "family": "metal films on oxides and halides", "design": {"metal": "TiAl(101)", "substrate": "HfO2(001)"}, "interface": "TiAl(101) on HfO₂(001) (baddeleyite structure)", "metal_structure": "L1₀", "model": "A clean film on a clean face, at 0 K. It is strained to a common cell with at least six of its atoms to a layer, and never to a smaller one or a multiple of that, even where the two lattices match, so it usually meets the face at many different sites. The work of adhesion is the work to part them, or twice the metal's surface energy if that is less. The contact angle follows from it by the Young–Dupré equation.", "method": "r²SCAN+rVV10 with PAW at 450 eV, in the DFT code. The learned potential PET-MAD searched for the face's reconstruction and the film's placing, and DFT relaxed the lowest that it found, with the ceramic's lower half held and the film's outer layers rigid. There is no dipole correction. Each material's crystal and surface energy, and an insulator's band edges, were calculated once beforehand, and aren't among this design's timed runs.", "check_against_measurements": {"summary": "The work of adhesion was compared with published wetting, mostly read at second hand (Harding 1970, Ogino 1973, Li 1992, Gladkikh 2015, and others). Nearly all is of liquid drops, whose works were divided by 0.78, the median ratio of the liquids' measured tensions to the calculated surface energies. On 46 pairs, changes were 0.73 J/m² off, against 0.84 for predicting none, but changes of substrate alone were no better than predicting none, and Fe, Co and Ni on silica came out about 1 J/m² too low. So the least change is supported only for a change of metal. A single contact angle, fitted to all pairs, does better, at 0.60. Pairs that reacted in the laboratory were left out, though some are allowed here, such as Ti on MgO. The angle was not scored, and the height and the barrier are unchecked. Three pairs that were found later, on Y₂O₃ and BaTiO₃, were missed by 0.4 to 0.6 J/m², and leave those figures nearly as they are. Only 16 of the listed crystals were compared, so the rest are unchecked, as are films of Sb, Bi and compounds.", "properties": {"work of adhesion": {"bar": "missed, with an error in a change of 0.73 J/m² where at most 0.45 was allowed, and 73% of signs right where 80% were needed", "least_change_taken_as_resolved": "0.8 J/m²"}}, "failed": {"a work of adhesion's change between two substrates": "an error in a change of 0.68 J/m², against a bar of 0.45 and 0.60 for predicting no change"}}, "known_limit": "The work to part is the strained film's, while the metal's surface energy is the unstrained one. The contact angle, the cap on the work of adhesion and any interface energy therefore mix the two, and may be biased where the strain changes the film's area by over 5%, as it does in this cell. The size of that bias wasn't calculated.", "warnings": ["The film is perfectly ordered, and none of its elements is let gather at a face. Its contact angle is only formal."], "work_of_adhesion_J_per_m2": 1.86, "work_to_part_J_per_m2": 1.86, "work_to_part_before_sides_relax_J_per_m2": 3.13, "work_to_part_by_PET_MAD_J_per_m2": 1.6, "given_back_as_sides_relax_J_per_m2": {"film": 0.29, "ceramic": 0.98}, "contact_angle_degrees": 95, "metal_surface_energy_J_per_m2": 2.05, "ceramic_surface_energy_mean_of_both_faces_J_per_m2": 2.01, "first_layer_above_highest_ceramic_atom_angstrom": 1.41, "first_layer_to_nearest_ceramic_atom": {"Al–O": {"least_angstrom": 1.86, "mean_angstrom": 2.45, "film_atoms": 7, "film_atoms_near_the_least": 3, "near_means_within_angstrom": 0.35}, "Al–Hf": {"least_angstrom": 2.77, "mean_angstrom": 3.07, "film_atoms": 7, "film_atoms_near_the_least": 5, "near_means_within_angstrom": 0.35}, "Ti–O": {"least_angstrom": 1.94, "mean_angstrom": 2.12, "film_atoms": 7, "film_atoms_near_the_least": 6, "near_means_within_angstrom": 0.35}, "Ti–Hf": {"least_angstrom": 2.94, "mean_angstrom": 3.05, "film_atoms": 7, "film_atoms_near_the_least": 7, "near_means_within_angstrom": 0.35}}, "in_the_top_angstrom_of_a_cell_of_the_bare_face": "2 O and 1 Hf", "area_angstrom2": 105.6, "film_principal_strains": [0.0509, 0.037], "angle_as_laid_between_film_shortest_in_plane_bond_and_face_shortest_repeat_degrees": 0.0, "k_mesh": [5, 2, 1], "electron_barrier_with_HSE06_edges_eV": 1.28, "ceramic_HSE06_gap_on_its_mesh_eV": 5.71, "barrier_range_over_the_middle_atoms_eV": 0.61, "barrier_definition": "The bulk's HSE06 conduction edge, lined up on the electrostatic potential at the slab's middle atoms, less the slab's r²SCAN+rVV10 Fermi level. The range is the span of those atoms' line-ups. That span is between single sites of a thin, relaxed slab, and isn't the mean's error. In 173 test designs the innermost atoms alone moved the mean by at most about 0.25 eV.", "bulk_HSE06_and_r2SCAN_edges_seconds_on_16_CPUs": 60, "crystals": ["HfO₂ is indexed in P21/c, with a = 5.092 Å, b = 5.184 Å, c = 5.259 Å, β = 99.3°, as DFT relaxed it.", "TiAl is indexed in P4/mmm, with a = 2.806 Å, c = 4.057 Å, as DFT relaxed it. It started from the Materials Project's entry mp-1953, which PET-MAD relaxed first."], "structure_relaxed_by_PET_MAD": {"cell_angstrom": [[0.0, 5.184, 0.0], [-20.369, 0.0, 0.0], [0.0, 0.0, 29.493]], "elements": ["O", "O", "O", "O", "O", "O", "O", "O", "Hf", "Hf", "Hf", "Hf", "Hf", "Hf", "Hf", "Hf", "O", "O", "O", "O", "O", "O", "O", "O", "O", "O", "O", "O", "O", "O", "O", "O", "Hf", "Hf", "Hf", "Hf", "Hf", "Hf", "Hf", "Hf", "O", "O", "O", "O", "O", "O", "O", "O", "O", "O", "O", "O", "O", "O", "O", "O", "Hf", "Hf", "Hf", "Hf", "Hf", "Hf", "Hf", "Hf", "O", "O", "O", "O", "O", "O", "O", "O", "O", "O", "O", "O", "O", "O", "O", "O", "Hf", "Hf", "Hf", "Hf", "Hf", "Hf", "Hf", "Hf", "O", "O", "O", "O", "O", "O", "O", "O", "Ti", "Ti", "Ti", "Ti", "Ti", "Ti", "Ti", "Al", "Al", "Al", "Al", "Al", "Al", "Al", "Ti", "Ti", "Ti", "Ti", "Ti", "Ti", "Ti", "Al", "Al", "Al", "Al", "Al", "Al", "Al", "Ti", "Ti", "Ti", "Ti", "Ti", "Ti", "Ti", "Al", "Al", "Al", "Al", "Al", "Al", "Al", "Ti", "Ti", "Ti", "Ti", "Ti", "Ti", "Ti", "Al", "Al", "Al", "Al", "Al", "Al", "Al"], "positions_angstrom": [[-13.789, 1.514, 5.5], [-8.697, 1.514, 5.5], [-3.605, 1.514, 5.5], [-18.882, 1.514, 5.5], [-11.482, 4.166, 5.854], [-6.39, 4.166, 5.854], [-1.298, 4.166, 5.854], [-16.575, 4.166, 5.854], [-15.009, 0.239, 6.414], [-9.917, 0.239, 6.414], [-4.824, 0.239, 6.414], [-20.101, 0.239, 6.414], [-12.654, 2.762, 6.657], [-7.562, 2.762, 6.657], [-2.47, 2.762, 6.657], [-17.747, 2.762, 6.657], [-11.149, 1.546, 7.155], [-6.056, 1.546, 7.155], [-0.964, 1.546, 7.155], [-16.241, 1.546, 7.155], [-14.238, 3.871, 7.583], [-9.146, 3.871, 7.583], [-4.054, 3.871, 7.583], [-19.331, 3.871, 7.583], [-13.869, 1.202, 8.057], [-8.776, 1.202, 8.057], [-3.684, 1.202, 8.057], [-18.961, 1.202, 8.057], [-11.92, 3.508, 8.587], [-6.828, 3.508, 8.587], [-1.736, 3.508, 8.587], [-17.013, 3.508, 8.587], [-10.248, 2.372, 8.974], [-5.155, 2.372, 8.974], [-0.063, 2.372, 8.974], [-15.34, 2.372, 8.974], [-13.104, 4.947, 9.362], [-8.012, 4.947, 9.362], [-2.92, 4.947, 9.362], [-18.197, 4.947, 9.362], [-11.449, 0.927, 9.732], [-6.357, 0.927, 9.732], [-1.264, 0.927, 9.732], [-16.541, 0.927, 9.732], [-14.69, 3.844, 10.377], [-9.597, 3.844, 10.377], [-4.505, 3.844, 10.377], [-19.782, 3.844, 10.377], [-14.215, 1.317, 10.666], [-9.122, 1.319, 10.69], [-4.018, 1.321, 10.689], [-19.31, 1.336, 10.655], [-12.323, 4.199, 11.221], [-7.243, 4.215, 11.242], [-2.125, 4.198, 11.227], [-17.43, 4.229, 11.243], [-10.67, 0.175, 11.584], [-5.583, 0.193, 11.586], [-0.495, 0.214, 11.59], [-15.787, 0.213, 11.574], [-13.545, 2.794, 11.971], [-8.465, 2.806, 12.004], [-3.36, 2.813, 12.008], [-18.682, 2.832, 12.0], [-11.929, 1.577, 12.38], [-6.823, 1.61, 12.392], [-1.754, 1.581, 12.492], [-17.058, 1.612, 12.418], [-15.092, 3.889, 12.957], [-9.997, 3.868, 13.01], [-4.892, 3.889, 12.986], [-20.168, 3.945, 13.075], [-14.693, 1.223, 13.286], [-9.559, 1.204, 13.345], [-4.457, 1.22, 13.33], [-19.731, 1.303, 13.203], [-12.641, 3.636, 13.827], [-7.567, 3.65, 13.879], [-2.433, 3.71, 13.839], [-17.762, 3.704, 13.896], [-11.154, 2.295, 14.192], [-6.013, 2.375, 14.167], [-0.93, 2.408, 14.231], [-16.221, 2.438, 14.158], [-13.963, 4.911, 14.544], [-8.878, 4.916, 14.674], [-3.725, 4.956, 14.657], [-18.924, 5.185, 14.594], [-12.564, 1.116, 15.067], [-7.344, 1.152, 15.143], [-2.345, 1.265, 15.3], [-17.282, 1.126, 15.297], [-10.021, 3.238, 15.622], [-4.755, 3.228, 15.55], [-19.96, 1.716, 15.692], [-14.873, 3.109, 15.556], [-6.854, 6.362, 17.022], [-9.678, 6.772, 17.144], [-12.667, 6.285, 17.006], [-15.646, 6.642, 17.07], [-18.477, 6.59, 17.136], [-21.429, 6.451, 17.05], [-24.253, 6.725, 17.012], [-5.185, 4.107, 17.161], [-8.162, 4.054, 17.404], [-10.936, 4.126, 17.126], [-14.335, 4.014, 17.19], [-17.158, 4.002, 17.355], [-19.922, 3.984, 17.142], [-22.725, 3.984, 17.325], [-6.712, 3.045, 19.376], [-9.694, 3.048, 19.438], [-12.607, 3.085, 19.255], [-15.565, 3.017, 19.411], [-18.488, 2.99, 19.458], [-21.328, 2.981, 19.4], [-24.227, 3.005, 19.416], [-5.297, 5.664, 19.385], [-8.237, 5.682, 19.442], [-11.15, 5.676, 19.389], [-14.101, 5.66, 19.384], [-17.005, 5.651, 19.408], [-19.914, 5.6, 19.364], [-22.815, 5.635, 19.39], [-6.792, 4.693, 21.685], [-9.702, 4.693, 21.685], [-12.612, 4.693, 21.685], [-15.522, 4.693, 21.685], [-18.431, 4.693, 21.685], [-21.341, 4.693, 21.685], [-24.251, 4.693, 21.685], [-5.337, 7.285, 21.685], [-8.247, 7.285, 21.685], [-11.157, 7.285, 21.685], [-14.067, 7.285, 21.685], [-16.976, 7.285, 21.685], [-19.886, 7.285, 21.685], [-22.796, 7.285, 21.685], [-6.792, 6.371, 23.993], [-9.702, 6.371, 23.993], [-12.612, 6.371, 23.993], [-15.522, 6.371, 23.993], [-18.431, 6.371, 23.993], [-21.341, 6.371, 23.993], [-24.251, 6.371, 23.993], [-5.337, 3.779, 23.993], [-8.247, 3.779, 23.993], [-11.157, 3.779, 23.993], [-14.067, 3.779, 23.993], [-16.976, 3.779, 23.993], [-19.886, 3.779, 23.993], [-22.796, 3.779, 23.993]]}, "structure_relaxed_by_DFT": {"cell_angstrom": [[0.0, 5.184, 0.0], [-20.369, 0.0, 0.0], [0.0, 0.0, 29.493]], "elements": ["O", "O", "O", "O", "O", "O", "O", "O", "Hf", "Hf", "Hf", "Hf", "Hf", "Hf", "Hf", "Hf", "O", "O", "O", "O", "O", "O", "O", "O", "O", "O", "O", "O", "O", "O", "O", "O", "Hf", "Hf", "Hf", "Hf", "Hf", "Hf", "Hf", "Hf", "O", "O", "O", "O", "O", "O", "O", "O", "O", "O", "O", "O", "O", "O", "O", "O", "Hf", "Hf", "Hf", "Hf", "Hf", "Hf", "Hf", "Hf", "O", "O", "O", "O", "O", "O", "O", "O", "O", "O", "O", "O", "O", "O", "O", "O", "Hf", "Hf", "Hf", "Hf", "Hf", "Hf", "Hf", "Hf", "O", "O", "O", "O", "O", "O", "O", "O", "Ti", "Ti", "Ti", "Ti", "Ti", "Ti", "Ti", "Al", "Al", "Al", "Al", "Al", "Al", "Al", "Ti", "Ti", "Ti", "Ti", "Ti", "Ti", "Ti", "Al", "Al", "Al", "Al", "Al", "Al", "Al", "Ti", "Ti", "Ti", "Ti", "Ti", "Ti", "Ti", "Al", "Al", "Al", "Al", "Al", "Al", "Al", "Ti", "Ti", "Ti", "Ti", "Ti", "Ti", "Ti", "Al", "Al", "Al", "Al", "Al", "Al", "Al"], "positions_angstrom": [[-13.789, 1.514, 5.5], [-8.697, 1.514, 5.5], [-3.605, 1.514, 5.5], [-18.882, 1.514, 5.5], [-11.482, 4.166, 5.854], [-6.39, 4.166, 5.854], [-1.298, 4.166, 5.854], [-16.575, 4.166, 5.854], [-15.009, 0.239, 6.414], [-9.917, 0.239, 6.414], [-4.824, 0.239, 6.414], [-20.101, 0.239, 6.414], [-12.654, 2.762, 6.657], [-7.562, 2.762, 6.657], [-2.47, 2.762, 6.657], [-17.747, 2.762, 6.657], [-11.149, 1.546, 7.155], [-6.056, 1.546, 7.155], [-0.964, 1.546, 7.155], [-16.241, 1.546, 7.155], [-14.238, 3.871, 7.583], [-9.146, 3.871, 7.583], [-4.054, 3.871, 7.583], [-19.331, 3.871, 7.583], [-13.869, 1.202, 8.057], [-8.776, 1.202, 8.057], [-3.684, 1.202, 8.057], [-18.961, 1.202, 8.057], [-11.92, 3.508, 8.587], [-6.828, 3.508, 8.587], [-1.736, 3.508, 8.587], [-17.013, 3.508, 8.587], [-10.248, 2.372, 8.974], [-5.155, 2.372, 8.974], [-0.063, 2.372, 8.974], [-15.34, 2.372, 8.974], [-13.104, 4.947, 9.362], [-8.012, 4.947, 9.362], [-2.92, 4.947, 9.362], [-18.197, 4.947, 9.362], [-11.449, 0.927, 9.732], [-6.357, 0.927, 9.732], [-1.264, 0.927, 9.732], [-16.541, 0.927, 9.732], [-14.69, 3.844, 10.377], [-9.597, 3.844, 10.377], [-4.505, 3.844, 10.377], [-19.782, 3.844, 10.377], [-14.216, 1.322, 10.643], [-9.122, 1.327, 10.663], [-4.029, 1.328, 10.671], [-19.316, 1.333, 10.621], [-12.322, 4.194, 11.194], [-7.236, 4.207, 11.209], [-2.133, 4.213, 11.201], [-17.422, 4.228, 11.2], [-10.666, 0.183, 11.604], [-5.587, 0.203, 11.615], [-0.504, 0.235, 11.609], [-15.784, 0.218, 11.588], [-13.524, 2.786, 11.997], [-8.451, 2.808, 12.036], [-3.359, 2.825, 12.037], [-18.666, 2.828, 11.992], [-11.938, 1.559, 12.378], [-6.84, 1.582, 12.431], [-1.746, 1.599, 12.478], [-17.051, 1.613, 12.378], [-15.095, 3.893, 12.939], [-9.983, 3.89, 12.986], [-4.879, 3.927, 12.971], [-20.161, 3.968, 13.015], [-14.717, 1.228, 13.257], [-9.58, 1.232, 13.289], [-4.465, 1.275, 13.308], [-19.721, 1.327, 13.18], [-12.61, 3.647, 13.789], [-7.515, 3.704, 13.832], [-2.398, 3.744, 13.787], [-17.758, 3.698, 13.797], [-11.14, 2.278, 14.249], [-6.022, 2.358, 14.251], [-0.866, 2.476, 14.235], [-16.237, 2.444, 14.161], [-13.947, 4.897, 14.508], [-8.853, 4.947, 14.626], [-3.68, 5.002, 14.609], [-18.946, 5.122, 14.582], [-12.665, 1.164, 14.988], [-7.538, 1.293, 15.163], [-2.344, 1.312, 15.252], [-17.319, 1.116, 15.219], [-9.928, 3.311, 15.578], [-4.702, 3.341, 15.494], [-20.042, 1.529, 15.665], [-14.843, 3.101, 15.537], [-6.859, 6.303, 16.988], [-9.731, 6.797, 17.003], [-12.547, 6.326, 16.929], [-15.606, 6.725, 17.015], [-18.47, 6.735, 17.014], [-21.552, 6.446, 16.972], [-24.399, 6.807, 16.908], [-5.243, 4.107, 17.102], [-8.209, 4.047, 17.311], [-10.994, 4.072, 17.044], [-14.313, 4.065, 17.13], [-17.216, 4.082, 17.251], [-19.974, 3.999, 17.063], [-22.775, 3.987, 17.27], [-6.75, 3.063, 19.283], [-9.719, 3.033, 19.353], [-12.633, 3.112, 19.176], [-15.589, 3.078, 19.326], [-18.508, 3.007, 19.411], [-21.355, 3.008, 19.351], [-24.264, 2.994, 19.351], [-5.324, 5.664, 19.32], [-8.264, 5.681, 19.366], [-11.146, 5.66, 19.306], [-14.092, 5.693, 19.309], [-17.02, 5.701, 19.311], [-19.922, 5.642, 19.266], [-22.855, 5.648, 19.331], [-6.812, 4.706, 21.591], [-9.722, 4.706, 21.591], [-12.632, 4.706, 21.591], [-15.542, 4.706, 21.591], [-18.452, 4.706, 21.591], [-21.362, 4.706, 21.591], [-24.272, 4.706, 21.591], [-5.357, 7.298, 21.591], [-8.267, 7.298, 21.591], [-11.177, 7.298, 21.591], [-14.087, 7.298, 21.591], [-16.997, 7.298, 21.591], [-19.907, 7.298, 21.591], [-22.817, 7.298, 21.591], [-6.812, 6.383, 23.899], [-9.722, 6.383, 23.899], [-12.632, 6.383, 23.899], [-15.542, 6.383, 23.899], [-18.452, 6.383, 23.899], [-21.362, 6.383, 23.899], [-24.272, 6.383, 23.899], [-5.357, 3.791, 23.899], [-8.267, 3.791, 23.899], [-11.177, 3.791, 23.899], [-14.087, 3.791, 23.899], [-16.997, 3.791, 23.899], [-19.907, 3.791, 23.899], [-22.817, 3.791, 23.899]]}, "run_times": ["search of a film's placings with PET-MAD (152 atoms): 170 s on 16 vCPUs (AMD EPYC).", "r²SCAN+rVV10 relaxation of a slab, 5 runs (56 to 152 atoms): 83 to 1,918 s each on 16 vCPUs (AMD EPYC, Intel Xeon).", "r²SCAN+rVV10 levels of a slab (152 atoms): 138 s on 16 vCPUs (AMD EPYC)."]}